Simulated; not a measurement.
{"formula": "CuAlHfS4", "space_group": "Imma", "property": "lattice thermal conductivity", "of": {"temperature_K": 300}, "method": {"name": "the phonons' Boltzmann equation with three-phonon, four-phonon and isotope scattering, and wave-like tunnelling between branches, on forces from r²SCAN", "program": "The DFT code, phono3py 4.13 and FourPhonon 1.3, with our own scripts for the force constants", "known_error": "In our test of r²SCAN near 300 K on 44 crystals that are bonded in three dimensions, it lay typically 13% above single crystals' measured values and 50% above polycrystals', and one in ten was off by a factor of 2."}, "notes": ["The crystal is taken as perfectly ordered, and any mixing of its elements on one kind of site, as in a solid solution, would usually lower the conductivity, and greatly if their masses differ widely.", "The conductivity is a mean over directions, for the perfect lattice as it is at 0 K, whether or not that survives to this temperature.", "The force constants were fitted to the forces in 100 randomly displaced supercells, with Born charges found by perturbation theory with r²SCAN.", "The strongest bonds set the cubic forces' share, which says little of a loosely held atom.", "The carriers' medians are weighted by the heat that each mode carries, and that of the free path needn't be the product of the other two. These medians follow whichever modes still carry the heat, so more scattering can raise them.", "Branches are counted from the lowest at each wavevector.", "The phonons' mesh has 490 wavevectors, and a listed mode's share of the heat is that of all its equivalent wavevectors together. The modes nearest Γ also stand for the longer waves that the mesh misses, so their shares, and those of the lowest frequencies, depend on the mesh.", "Tunnelling between branches is in the conductivity, and is left out of the shares of the heat and of the medians.", "An element's sites are numbered in the order in which the structure lists them.", "Wavevectors q are in the reciprocal axes of the conventional cell.", "The values leave out spin–orbit coupling.", "The remaining notes are on the crystal's structure and ground state.", "r²SCAN puts Cu's and Ag's filled d levels too high, so such a compound's gap is typically 0.6 to 1.1 eV too narrow, and can close."], "structure": {"cell": {"a": 7.129, "b": 7.208, "c": 10.253}, "sites": [["Cu", "4e", 0, 0.25, 0.6332], ["Al", "4c", 0.25, 0.25, 0.25], ["Hf", "4a", 0, 0, 0], ["S", "8h", 0, 0.0218, 0.2481], ["S", "8i", 0.2486, 0.25, 0.0067]], "relaxed_in": "r²SCAN", "starting_structure": "a calculated one from the Alexandria database"}, "values": {"conductivity_W_per_m_K": 3.8, "conductivity_by_axis_W_per_m_K": {"a": 3.9, "b": 4.4, "c": 3.2}, "isotopically_pure_conductivity_W_per_m_K": 3.8, "conductivity_in_100_nm_grains_W_per_m_K": 2.1, "conductivity_by_axis_within_one_100_nm_grain_W_per_m_K": {"a": 2.3, "b": 2.4, "c": 1.6}, "frequency_below_which_heat_is_carried_in_100_nm_grains_cm-1": {"50%": 51, "90%": 167}, "percent_of_heat_by_the_lowest_three_branches_in_100_nm_grains": 66, "lattice_thermal_diffusivity_mm2_per_s": 1.9, "isochoric_heat_capacity_MJ_per_m3_K": 1.97, "heat_carriers": {"median_free_path_nm": 88, "median_speed_km_per_s": 2.6, "median_lifetime_ps": 28, "percent_of_heat_capacity_that_carries_half_the_heat": 0.28}, "frequency_below_which_heat_is_carried_cm-1": {"50%": 38, "90%": 122}, "percent_of_heat_by_frequency_cm-1": {"0 to 20": 8, "20 to 40": 48, "40 to 60": 24, "60 to 80": 6, "80 to 100": 2, "100 to 120": 2, "120 to 140": 2, "140 to 160": 2, "160 to 180": 1, "over 180": 5}, "percent_of_heat_by_branch": {"1": 26, "2": 37, "3": 19, "4": 1, "5": 4, "6": 1, "7 to 42": 12}, "modes_that_carry_the_most_heat": [{"branch": 3, "at": "q = (0, 1/7, 0)", "equivalent_wavevectors": 2, "frequency_cm-1": 38, "speed_km_per_s": 5.5, "lifetime_ps": 58, "percent_of_heat": 5.7}, {"branch": 2, "at": "q = (0, 1/7, 0)", "equivalent_wavevectors": 2, "frequency_cm-1": 20, "speed_km_per_s": 3.0, "lifetime_ps": 160, "percent_of_heat": 4.8}, {"branch": 2, "at": "q = (0, 0, 1/5)", "equivalent_wavevectors": 2, "frequency_cm-1": 21, "speed_km_per_s": 3.1, "lifetime_ps": 140, "percent_of_heat": 4.4}, {"branch": 2, "at": "q = (1/7, 0, 0)", "equivalent_wavevectors": 2, "frequency_cm-1": 22, "speed_km_per_s": 3.2, "lifetime_ps": 120, "percent_of_heat": 4.2}, {"branch": 1, "at": "q = (0, 0, 1/5)", "equivalent_wavevectors": 2, "frequency_cm-1": 19, "speed_km_per_s": 2.6, "lifetime_ps": 170, "percent_of_heat": 3.8}, {"branch": 1, "at": "q = (1/7, 1/7, 0)", "equivalent_wavevectors": 4, "frequency_cm-1": 29, "speed_km_per_s": 2.8, "lifetime_ps": 80, "percent_of_heat": 3.5}, {"branch": 3, "at": "q = (1/7, 0, 1/5)", "equivalent_wavevectors": 4, "frequency_cm-1": 51, "speed_km_per_s": 4.8, "lifetime_ps": 24, "percent_of_heat": 3.1}, {"branch": 3, "at": "q = (1/7, 0, 0)", "equivalent_wavevectors": 2, "frequency_cm-1": 36, "speed_km_per_s": 4.9, "lifetime_ps": 36, "percent_of_heat": 2.9}], "heat_capacity_weighted_anharmonic_linewidth_percent_of_frequency": 3.4, "cubic_forces_at_classical_thermal_displacements_percent_of_harmonic": 19, "four_phonon_percent_of_heat_carrying_phonons_scattering": 9, "tunnelling_percent_of_conductivity": 7}, "ground_state": {"method": "r²SCAN", "program": "dft", "energy_above_hull_meV_per_atom": 40, "magnetic_order": "none"}, "notes_on_the_results": {"notes": ["The conductivity would be 10% higher without four-phonon scattering, and unchanged in the relaxation-time approximation.", "Our own correction for the longest sound waves, which phono3py's mesh samples poorly, gives 20% of the conductivity.", "The grains' walls are taken to scatter every phonon. The conductivity in grains includes 0.26 W/(m K) of tunnelling, which was calculated again with the walls' scattering added to the modes' widths. The values by axis within one grain include tunnelling.", "Tunnelling isn't calculated again for the mean values without four-phonon scattering and with one isotope of each element, but is held at 0.25 W/(m K).", "By the fitted force constants, the lowest optical mode at Γ is 57 cm⁻¹, with 77% of its kinetic energy on Hf and 13% on S (13% on S1); and the lowest mode of the waves that double the cell, at q = (1/2, 0, 1/2), is 38 cm⁻¹, moving the atoms mostly along b, with 81% of its kinetic energy on Hf and 15% on S (12% on S2). Under 40 cm⁻¹ the fit can be off by tens of cm⁻¹, and can hide a weak instability. A mode can be low because its atoms are heavy, so these shares needn't show which atom is held most loosely.", "A separate calculation of its harmonic spectrum, by frozen waves, found no imaginary mode at its own wavevectors."]}, "run_times": {"this_property": ["Drawing of randomly displaced supercells: 2 s on 4 vCPUs (AMD EPYC).", "r²SCAN single point, 104 runs: from 12 s (42 atoms, 24 k-points) to 1.8 min (70 atoms, 50 k-points) on 16 vCPUs (AMD EPYC), summing to 59 min.", "r²SCAN DFPT permittivity and Born charges with their ground state (14 atoms, 144 k-points, further k-points of its own for the field's response): 79 s on 16 vCPUs (AMD EPYC).", "phono3py and FourPhonon, phonon Boltzmann transport with three-phonon scattering and randomly sampled four-phonon processes, after a fit of force constants to given forces (14 atoms, 490 three-phonon q-points): 2.9 min on 16 vCPUs (Intel Xeon).", "Together these used 17 vCPU-hours."]}}